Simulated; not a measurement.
{"formula": "C16H12O3", "space_group": "P2_1", "property": "orbital make-up of the electronic states", "method": {"name": "r²SCAN+rVV10, with Löwdin's projections of the states", "program": "our DFT code", "known_error": "In our tests on 61 crystals, our DFT code and VASP agreed within 0.05 eV on a centre and 1 point on a share nine times in ten, but another choice of orbitals often changes a share by 10 to 60% of itself, and typically moves a centre by 0.1 eV, or by 0.3 for an early metal's d and 0.7 for a metal's p."}, "notes": ["Our DFT code projects the states on free atoms' orbitals, made orthogonal by Löwdin's method, and our own script averages over energy, so counts and shares are approximate.", "A shell's centre is the mean energy of the middle 80% of its filled states, over all its element's atoms, and its marks are the means around their 10% and 90% points. Its count includes its share of the bonds, so a formally empty shell has one too.", "What a shell has below the lowest energy that is counted, as in the 2s bands of N, O and F, is left out, so its count can be short.", "Energies are from the valence-band top, and states are counted down to −12 eV. A shell may have gaps between its marks, so its centre is a mean and needn't be a level. Weight in a distant band can pull a mark far out, and the centre too.", "The shares of the highest filled and the lowest empty state are means over any states that are degenerate with them. Those within 0.3 eV can differ, since a flatter band nearby can outweigh that state.", "The rest of the states lies in shells that aren't named, such as most elements' outer s, or in no orbital, as between the atoms."], "caution": "The crystal's structure or ground state is in some doubt; see the notes after the results.", "values": {"filled_shells": {"C 2p": {"electrons_per_atom": 2.7, "centre_eV": -4.86, "lower_mark_eV": -9.4, "upper_mark_eV": -1.1}, "H 1s": {"electrons_per_atom": 0.7, "centre_eV": -5.3, "lower_mark_eV": -9.8, "upper_mark_eV": -2.8}, "O 2p": {"electrons_per_atom": 4.4, "centre_eV": -3.49, "lower_mark_eV": -7.2, "upper_mark_eV": -0.3}}, "shares_within_0.3_eV_of_the_valence_band_top_percent": {"O 2p": 48, "C 2p": 45, "H 1s": 4, "the rest": 4}, "shares_within_0.3_eV_of_the_conduction_band_bottom_percent": {"C 2p": 66, "O 2p": 32, "the rest": 2}, "shares_of_the_highest_filled_state_percent": {"C 2p": 67, "O 2p": 26, "H 1s": 6, "the rest": 1}, "shares_of_the_lowest_empty_state_percent": {"C 2p": 65, "O 2p": 33, "the rest": 2}}, "structure": {"cell": {"a": 8.735, "b": 4.803, "c": 13.633, "beta": 96.07}, "sites": [["C", "2a", 0.0387, 0, 0.3182], ["C", "2a", 0.054, 0.0687, 0.868], ["C", "2a", 0.0531, 0.2032, 0.2372], ["C", "2a", 0.0724, 0.8797, 0.7924], ["C", "2a", 0.079, 0.5874, 0.0862], ["C", "2a", 0.162, 0.6391, 0.4306], ["C", "2a", 0.1725, 0.8246, 0.3526], ["C", "2a", 0.1918, 0.217, 0.1914], ["C", "2a", 0.2036, 0.4124, 0.1145], ["C", "2a", 0.2229, 0.8855, 0.7489], ["C", "2a", 0.2855, 0.4687, 0.462], ["C", "2a", 0.3081, 0.84, 0.3072], ["C", "2a", 0.323, 0.0317, 0.2236], ["C", "2a", 0.3424, 0.63, 0.9948], ["C", "2a", 0.4205, 0.4823, 0.4157], ["C", "2a", 0.432, 0.6681, 0.3392], ["H", "2a", 0.0565, 0.6298, 0.4657], ["H", "2a", 0.0853, 0.7387, 0.0282], ["H", "2a", 0.1492, 0.2067, 0.8917], ["H", "2a", 0.2064, 0.9369, 0.6704], ["H", "2a", 0.2541, 0.5928, 0.9333], ["H", "2a", 0.2829, 0.6861, 0.7546], ["H", "2a", 0.2969, 0.0427, 0.7875], ["H", "2a", 0.2764, 0.327, 0.523], ["H", "2a", 0.3294, 0.8398, 0.0238], ["H", "2a", 0.4551, 0.607, 0.9691], ["H", "2a", 0.4644, 0.1832, 0.6974], ["H", "2a", 0.483, 0.8483, 0.5599], ["O", "2a", 0.0812, 0.4755, 0.6432], ["O", "2a", 0.3339, 0.4261, 0.0707], ["O", "2a", 0.4423, 0.0288, 0.1835]], "relaxed_in": "r²SCAN+rVV10", "starting_structure": "a measured one from the Crystallography Open Database"}, "ground_state": {"method": "r²SCAN+rVV10", "program": "our DFT code", "energy_above_hull_meV_per_atom": 216, "magnetic_order": "none"}, "notes_on_the_results": {"notes": ["The remaining notes are on the crystal's structure and ground state.", "In our tests on crystals of molecules, so narrow a gap in r²SCAN+rVV10 was typically 25 to 40% narrower than HSE06's, which may itself be too narrow."]}, "run_times": {"this_property": ["Our DFT code, r²SCAN+rVV10 single point with density of states (62 atoms, 45 k-points, 336-point k-mesh for the density of states): 6.5 min on 16 vCPUs (Intel Xeon)."]}}